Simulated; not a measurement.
{"formula": "Cu2GaAlSe4", "space_group": "I-4", "property": "surface energy and band edges", "of": {"face": "(1 1 0)", "terminations": ["CuGaSe2, with CuAlSe2 at 1.98 Å beneath it as cut", "CuAlSe2, with CuGaSe2 at 1.98 Å beneath it as cut"]}, "method": {"name": "r²SCAN on a slab, with HSE06 for the band edges that are marked so", "program": "dft", "known_error": "In our tests on ten faces, ionisation energies were on average 0.4 eV off in HSE06 and 0.8 in r²SCAN, and up to 1.1 and 1.7 too low (MgO), and seven faces' affinities 0.3 and 0.4 eV off on average, and up to 0.9 and 1.2; the surface energy is untested."}, "notes": ["The cut breaks 4.6 Cu–Se (2.41 Å), 2.3 Al–Se (2.41 Å) and 2.3 Ga–Se (2.43 Å) bonds per nm², for the two new faces together.", "The slab's two sides differ, so its energy and stress are their means, and any pair of numbers is in the order of the terminations.", "The slab is bare and stoichiometric. A learned potential (PET-OMat) chose its cut and starting positions, from which r²SCAN relaxed it, with its middle held. A reconstruction may have been missed.", "The remaining notes are on the crystal's structure and ground state.", "r²SCAN puts Cu's and Ag's filled d levels too high, so such a compound's gap is typically 0.6 to 1.1 eV too narrow, and can close."], "values": {"mean_surface_energy_J_per_m2": 0.45, "ionisation_energy_eV": [5.16, 5.24], "electron_affinity_eV": [4.17, 4.25], "ionisation_energy_hse06_eV": [5.76, 5.86], "electron_affinity_hse06_eV": [3.98, 4.08], "mean_tensile_surface_stress_averaged_over_directions_N_per_m": 0.5, "outer_atoms_move_out_from_slab_middle_A": [{"Se": {"least": 0.01, "greatest": 0.36}, "Ga": -0.59, "Cu": -0.56}, {"Se": {"least": -0.02, "greatest": 0.39}, "Al": -0.67, "Cu": -0.58}]}, "structure": {"cell": {"a": 5.603, "c": 11.068}, "sites": [["Cu", "2a", 0, 0, 0], ["Cu", "2c", 0, 0.5, 0.25], ["Ga", "2b", 0, 0, 0.5], ["Al", "2d", 0, 0.5, 0.75], ["Se", "8g", 0.2483, 0.2494, 0.8741]], "relaxed_in": "r²SCAN", "starting_structure": "a calculated one from the Materials Project", "slab": {"atoms": 40, "thickness_A": 19.8, "surface_cell": {"a": 6.81, "b": 6.81, "gamma": 108.8}}}, "ground_state": {"method": "r²SCAN", "program": "dft", "energy_above_hull_meV_per_atom": 1, "magnetic_order": "none"}, "run_times": {"this_property": ["The learned potential PET-OMat, first guess at the structure, which DFT may not use (8 atoms): 8 s on 4 vCPUs (Intel Xeon).", "The learned potential PET-OMat, screening and relaxations of candidate slabs, 3 runs (at most 128 atoms): from 31 s (1 face) to 3.5 min (14 faces) on 16 vCPUs (Intel Xeon), summing to 5.6 min.", "r²SCAN single point, 16 runs: from 31 s (24 atoms, 25 k-points, cell with vacuum) to 1.9 min (64 atoms, 16 k-points, cell with vacuum) on 16 vCPUs (AMD EPYC), summing to 16 min.", "r²SCAN single point, 5 runs: from 23 s (8 atoms, 225 k-points) to 40 s (24 atoms, 9 k-points, cell with vacuum) on 4 vCPUs (AMD EPYC), summing to 2.6 min.", "r²SCAN relaxation in a fixed cell, 8 runs (cell with vacuum): from 28 s (24 atoms, 16 k-points, 4 steps) to 2.0 min (64 atoms, 9 k-points, 6 steps) on 16 vCPUs (AMD EPYC), summing to 7.9 min.", "r²SCAN single point with band energies, 4 runs (cell with vacuum): from 83 s (40 atoms, 25 k-points, bands at 20 k-points) to 3.4 min (64 atoms, 16 k-points, bands at 20 k-points) on 16 vCPUs (AMD EPYC), summing to 8.4 min.", "r²SCAN single point with band energies (8 atoms, 5×5×5 k-mesh, bands at 1 k-point): 9 s on 4 vCPUs (AMD EPYC).", "HSE06 single point with band energies (8 atoms, 5×5×5 k-mesh, bands at 1 k-point): 43 s on 16 vCPUs (AMD EPYC).", "HSE06 single point, 3 runs (24 atoms, 9 k-points, cell with vacuum): 9.6 to 11 min each on 16 vCPUs (AMD EPYC), summing to 30 min.", "HSE06 single point (48 atoms, 9 k-points, cell with vacuum): 38 min on 32 vCPUs (AMD EPYC).", "Together these used 39 vCPU-hours.", "These runs were for 4 cuts of its faces together."]}}